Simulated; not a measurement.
{"formula": "CaV3O7", "space_group": "Pnma", "property": "vacancy", "of": {"defect": "O vacancy", "site": ["O", "4c", 0.4433, 0.25, 0.6872], "charge": 0}, "method": {"name": "r²SCAN+U (U = 1 eV on V) supercell, relaxed in a fixed cell", "program": "dft"}, "notes": ["It is in an antiferromagnetic supercell of 88 atoms that repeats every 10.5 Å.", "With a U, the energy of elemental O has a shift that is fitted to measured formation enthalpies.", "In the compound the chemical potential of O is at most its element's, and wherever it is lower, the vacancy costs less by as much.", "Only the neutral defect was calculated, though in a crystal with a gap a charged one may cost less.", "An element's sites are numbered in the order in which the structure lists them.", "The remaining notes are on the crystal's structure and ground state.", "r²SCAN+U can choose the wrong magnetic order, or give one to a crystal that really has none.", "A U can give moments to a compound with one d electron that really has none, as it does the metal SrVO₃, and VO₂, whose ions really pair."], "caution": "The crystal's structure or ground state is in some doubt; see the notes after the results.", "values": {"formation_energy_with_its_atom_put_in_its_element_eV": 4.49, "element_as": "O₂'s fitted energy", "change_of_net_moment_muB": 0.0}, "structure": {"cell": {"a": 10.517, "b": 10.344, "c": 5.275}, "sites": [["Ca", "4c", 0.0818, 0.25, 0.1933], ["V", "4c", 0.2893, 0.25, 0.7026], ["V", "8d", 0.1865, 0.5214, 0.7113], ["O", "4c", 0.4433, 0.25, 0.6872], ["O", "8d", 0.0401, 0.5683, 0.7298], ["O", "8d", 0.22, 0.1198, 0.4698], ["O", "8d", 0.226, 0.12, 0.9454]], "relaxed_in": "r²SCAN+U (U = 1 eV on V)", "starting_structure": "a measured one from the Crystallography Open Database"}, "ground_state": {"method": "r²SCAN+U", "program": "dft", "energy_above_hull_meV_per_atom": 1, "magnetic_order": "antiferromagnetic", "kind_of_order_is_decided_in_this_method": false}, "notes_on_the_results": {"notes": ["Of the sites that DFT relaxed, the cheapest is O1.", "Relaxing moves the nearest atom, V, by 0.07 Å outwards. The distances that shorten by 0.4 Å or more, to under 3.6 Å, are 1 O–V from 3.60 to 1.93 Å, 1 V–V from 3.52 to 3.04 Å, 1 O–V from 3.95 to 3.43 Å, 1 O–O from 2.87 to 2.46 Å, 1 O–O from 4.29 to 3.04 Å, 1 O–O from 3.76 to 3.09 Å and 1 more, which may include new bonds. One further O atom moves by 1.5 Å.", "The crystal's gap in r²SCAN+U is 2.32 eV, and the vacancy leaves no level deep in it, and no free electrons or holes. Its empty levels lie down to about 0.2 eV under the conduction band, and its filled levels lie up to about 0.2 eV above the valence band, so any electrons that it frees lie there or lower.", "Taken as a simple anion's, the vacancy frees two electrons. A U can hold them on single atoms, so relaxations were started with them on chosen atoms, and with none chosen. In the lowest, they go mainly to 1 V at 1.6 Å and 1 V at 3.7 Å from the empty site. The moment within those atoms' spheres is 1.5 μB, against 0.7 in the crystal. Every start ended in that state. Other placements may be lower.", "A learned potential (PET-OMat) gave DFT its first guesses. It also pushed the atoms around this vacancy to look for other minima, and the lowest that it reached in that way led DFT to the form that counts. Such a search can miss a still lower one. Also relaxed: O2, 0.46 eV higher (its largest move is O's 1.05 Å, its shortest new contact is O–V at 1.95 Å and its highest filled level lies about 0.7 eV above the valence band); O1 from its first guess, 0.90 eV higher (its largest move is O's 1.11 Å, its shortest new contact is O–V at 2.18 Å and its highest filled level lies about 1.1 eV above the valence band). Further sites were relaxed only with that potential, which puts O3 higher, though it can misrank them, but can't rule out O4.", "The remaining notes are on the crystal's structure and ground state.", "The magnetic order is undecided, since the lowest states are too close to rank with confidence."]}, "run_times": {"this_property": ["The learned potential PET-OMat, relaxations of a supercell with a vacancy (87 atoms, 4 defect positions): 2.9 min on 16 vCPUs (AMD EPYC).", "r²SCAN+U relaxation in a fixed cell, 10 runs (4 k-points, spin-polarised): from 65 s (88 atoms, 5 steps) to 3.6 min (87 atoms, 9 steps) on 16 vCPUs (AMD EPYC), summing to 20 min.", "r²SCAN+U single point (44 atoms, 8 k-points, spin-polarised): 32 s on 4 vCPUs (AMD EPYC).", "r²SCAN+U single point, 2 runs (spin-polarised): 34 s (44 atoms, 54 k-points) and 3.4 min (87 atoms, 3×3×3 k-mesh) on 16 vCPUs (AMD EPYC).", "Together these used 7.2 vCPU-hours.", "Its runs, timed or not, include those on the perfect crystal, but not any shared ones behind its element's energy."]}}